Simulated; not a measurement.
{"formula": "SrMgSe2", "space_group": "R-3m", "property": "phonon spectrum", "method": {"name": "harmonic phonons by finite displacements in r²SCAN+rVV10", "program": "The DFT code for the forces and phonopy 4.13 for the interpolation, with our own scripts for the force constants and sums", "known_error": "In our tests of r²SCAN on insulators without moments, the highest optical frequency at Γ, without any longitudinal shift, was typically 1.3% from the measured one (91 crystals) and the entropy at 298 K 1.2% (62), with nine in ten within about 6 and 4%, but one soft polar mode was 30% too low."}, "notes": ["The force constants are from frozen waves at 8 distinct wavevectors, on a superlattice that is at least 16 Å across.", "The LO–TO splitting is from Born charges and ε∞ found by perturbation theory with r²SCAN.", "The optical frequencies at Γ are without the shift of the longitudinal modes.", "The sums over the modes are given whether or not the crystal survives to each temperature, and leave out anharmonicity and thermal expansion.", "An instability between the calculated wavevectors could be missed, as could a weak one to a uniform strain.", "The Debye temperature is that of a Debye spectrum with the same mean frequency, and can lie far from the usual one, which rests on the sound waves.", "The dispersion's lines are in the reciprocal axes of the conventional cell, and run from Γ up to the wave that doubles the primitive cell. A point with * is interpolated, which is least sure for the lowest branches, and can make a real mode imaginary. At ζ = 0 the longitudinal modes have their shift for that direction.", "Wavevectors q are in the reciprocal axes of the conventional cell.", "The remaining notes are on the crystal's structure and ground state.", "The gap in r²SCAN+rVV10 is typically 20 to 30% too narrow, by our tests."], "structure": {"cell": {"a": 4.136, "c": 20.3}, "sites": [["Sr", "3a", 0, 0, 0], ["Mg", "3b", 0, 0, 0.5], ["Se", "6c", 0, 0, 0.2391]], "relaxed_in": "r²SCAN+rVV10", "starting_structure": "a calculated one from the Alexandria database"}, "values": {"has_imaginary_modes": false, "highest_frequency_cm-1": 292, "optical_frequencies_at_gamma_cm-1": [118, 118, 124, 124, 150, 168, 170, 170, 257], "highest_longitudinal_frequency_at_gamma_cm-1": 292, "frequencies_at_zone_boundary_cm-1": {"q = (0, 0, 3/2)": [58, 58, 80, 80, 104, 116, 142, 142, 170, 170, 214, 291], "q = (0, 1/2, 1)": [71, 78, 114, 116, 117, 133, 148, 165, 165, 171, 180, 250], "q = (1/2, 0, 1/2)": [72, 92, 110, 113, 136, 146, 151, 165, 166, 168, 176, 231]}, "dispersion_cm-1": {"(ζ, 0, 0)": {"ζ = 0": [0, 0, 0, 118, 118, 124, 125, 151, 168, 170, 257, 268], "ζ = 3/8*": [68, 88, 108, 110, 129, 139, 146, 158, 167, 176, 181, 246], "ζ = 3/4": [59, 60, 89, 115, 128, 131, 149, 158, 169, 170, 209, 225], "ζ = 9/8*": [52, 56, 85, 88, 102, 138, 141, 142, 166, 172, 218, 271], "ζ = 3/2": [71, 78, 114, 116, 117, 133, 148, 165, 165, 171, 180, 250]}, "(ζ, ζ, 0)": {"ζ = 0": [0, 0, 0, 118, 118, 124, 125, 151, 168, 170, 257, 268], "ζ = 1/6*": [64, 75, 101, 109, 122, 137, 142, 152, 172, 173, 203, 245], "ζ = 1/4": [85, 92, 109, 115, 134, 146, 150, 156, 173, 174, 182, 217], "ζ = 1/3*": [81, 104, 105, 130, 135, 150, 152, 162, 170, 171, 193, 193], "ζ = 1/2": [71, 78, 114, 116, 117, 133, 148, 165, 165, 171, 180, 250]}, "(0, 0, ζ)": {"ζ = 0": [0, 0, 0, 118, 118, 124, 124, 168, 170, 170, 204, 292], "ζ = 3/8*": [18, 18, 30, 110, 110, 131, 131, 163, 170, 170, 206, 292], "ζ = 3/4*": [36, 36, 58, 98, 98, 137, 137, 149, 170, 170, 210, 292], "ζ = 9/8*": [50, 50, 85, 87, 87, 132, 140, 140, 170, 170, 213, 291], "ζ = 3/2": [58, 58, 80, 80, 104, 116, 142, 142, 170, 170, 214, 291]}}, "density_of_states": {"bin_width_cm-1": 20, "percent_of_modes": [0, 1, 2, 9, 9, 11, 14, 18, 21, 4, 3, 4, 2, 1, 0]}, "mean_frequency_cm-1": 141, "mean_frequency_by_element_cm-1": {"Sr": 124, "Mg": 181, "Se": 130}, "debye_temperature_of_the_mean_frequency_K": 271, "widest_gap_cm-1": 0, "zero_point_energy_meV_per_atom": 26.3, "vibrational_free_energy_meV_per_atom": {"50 K": 26, "100 K": 21, "200 K": 0, "298 K": -33, "600 K": -177, "1000 K": -428}, "vibrational_entropy_J_per_K_mol_atoms": {"50 K": 3.8, "100 K": 13.0, "200 K": 27.3, "298 K": 36.7, "600 K": 53.7, "1000 K": 66.4}, "isochoric_heat_capacity_J_per_K_mol_atoms": {"50 K": 8.5, "100 K": 17.7, "200 K": 22.7, "298 K": 23.9, "600 K": 24.7, "1000 K": 24.8}, "isochoric_specific_heat_at_298_K_J_per_g_K": 0.354, "mean_on_site_force_constant_N_per_m": {"Sr": 90, "Mg": 50, "Se": 86}, "rms_displacement_along_one_axis_at_298_K_Å": {"Sr": 0.095, "Mg": 0.115, "Se": 0.092}, "rms_displacement_along_one_axis_at_0_K_Å": {"Sr": 0.043, "Mg": 0.065, "Se": 0.043}, "rms_displacement_by_axis_at_298_K_Å": {"Sr": {"c": 0.101, "perpendicular to c": 0.093}, "Mg": {"c": 0.111, "perpendicular to c": 0.117}, "Se": {"c": 0.09, "perpendicular to c": 0.093}}}, "ground_state": {"method": "r²SCAN+rVV10", "program": "dft", "energy_above_hull_meV_per_atom": 56, "magnetic_order": "none"}, "notes_on_the_results": {"notes": ["The zone's boundary is listed only where a wave doubles the cell. The softest mode there has 53% of its kinetic energy on Sr and 47% on Se, and moves the atoms mostly perpendicular to c. Sr moves furthest.", "The spectrum has no gap wider than 6 cm⁻¹."]}, "run_times": {"this_property": ["r²SCAN+rVV10 single point, 19 runs: from 5 s (4 atoms, 256 k-points) to 19 s (8 atoms, 128 k-points) on 4 vCPUs (AMD EPYC), summing to 4.6 min.", "r²SCAN+rVV10 single point, 15 runs (16 atoms, 64 k-points): 9 to 25 s each on 16 vCPUs, summing to 3.4 min.", "r²SCAN DFPT permittivity and Born charges with their ground state (4 atoms, 108 k-points, further k-points of its own for the field's response): 14 s on 4 vCPUs (AMD EPYC).", "phonopy, phonon spectrum and thermal properties from given force constants (4 atoms): 2 s on 4 vCPUs (AMD EPYC).", "phonopy, phonon density of states from given force constants (4 atoms): 2 s on 4 vCPUs (AMD EPYC).", "phonopy, phonon dispersion from given force constants (4 atoms): 1 s on 4 vCPUs (AMD EPYC).", "Together these used 74 vCPU-minutes."]}}